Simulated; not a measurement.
{"formula": "KCo2MnCl8", "space_group": "R-3", "property": "magnetic ground state among collinear orders", "method": {"name": "r²SCAN+U+rVV10 (U = 2.3 eV on Co and 1.7 eV on Mn)", "program": "dft", "known_error": "On oxides and halides with a U in our tests, it told rightly whether a magnet has a net moment or is an antiferromagnet in 158 of 184, missed measured ordered moments by 0.3 μB on average, and gave an order to 10 of 11 that really have none. Its competing phases and elements may have used any of our builds. Put on one zero, their energies agreed within 0.13 meV per atom in nine of ten, but about one magnetic run in fifty ended in another state."}, "notes": ["The moments are spins alone, and a site's is that within a sphere whose radius is about 0.4 of its atom's shortest bond.", "A label such as Cl1 counts that element's sites, in the structure's order."], "caution": "Some of these results are doubtful; see the notes after them.", "structure": {"cell": {"a": 6.14, "c": 26.361}, "sites": [["K", "3a", 0, 0, 0], ["Co", "6c", 0, 0, 0.2454], ["Mn", "3b", 0, 0, 0.5], ["Cl", "6c", 0, 0, 0.3289], ["Cl", "18f", -0.0211, 0.3137, 0.4459]], "relaxed_in": "r²SCAN+U+rVV10 (U = 2.3 eV on Co and 1.7 eV on Mn)", "starting_structure": "a calculated one from the Alexandria database"}, "values": {"magnetic_order": "ferrimagnetic", "kind_of_order_is_decided_in_this_method": true, "net_moment_μB_per_formula_unit": 2.0, "magnetisation_T": 0.081, "site_moments_μB": {"Co": 2.61, "Mn": -4.18, "Cl1": 0.13, "Cl2": 0.07}, "spin_polarisation_at_fermi_level_percent": -100, "whole_band_gap_of_the_insulating_spin_eV": 4.23, "list_of_orders": [{"order": "the ground state's order (spins opposed in all of the Co–Mn pairs at 4.09 Å and none of the Co–Co pairs at 5.89 Å)", "energy_meV_per_magnetic_atom": -43}, {"order": "spins opposed in all of the Co–Mn pairs at 4.09 Å and all of the Co–Co pairs at 5.89 Å", "energy_meV_per_magnetic_atom": -40}, {"order": "spins opposed in half of the Co–Mn pairs at 4.09 Å and all of the Co–Co pairs at 5.89 Å", "energy_meV_per_magnetic_atom": -22}, {"order": "parallel spins", "energy_meV_per_magnetic_atom": 0}]}, "ground_state": {"method": "r²SCAN+U+rVV10", "program": "dft", "energy_above_hull_meV_per_atom": 92}, "notes_on_the_results": {"notes": ["By their coarse meshes of k-points, the list's energies can be several meV off.", "The polarisation is averaged over about 0.1 eV, and is negative since it favours the minority spin.", "Spins are opposed in all of the Co–Mn pairs at 4.11 Å and in none of the Co–Co pairs at 5.46 Å.", "This is the lowest state found from 13 collinear starts. The list's distances and energies, per Co or Mn atom, are from rougher runs with fewer k-points, on the structure relaxed from parallel spins. With the two compared states relaxed and with the full k-points, this state lies 46 meV per Co or Mn atom below parallel spins. The list leaves out further states, from −21 up.", "The Mn ions lie on a symmetry axis and, by a rough count from the net moment, may have their d level partly filled. Uniform strains that split it led to no clearly lower state, but no run started from a Jahn–Teller distortion that alternates from ion to ion. So r²SCAN+U+rVV10 could have missed a gap that needs such a distortion, or an order of the orbitals or charges.", "The electrons with a U may settle in several states, and this is the lowest that a search found in this cell.", "The ground state's Fermi level lies about 0.2 eV below a gap of about 2.8 eV, with 1 hole between them for every 12 atoms. It is a half-metal, with its gap in the majority spin.", "The crystal comes out as a metal with its U, which suits insulators: a U favours moments, and an order of charges or orbitals that would open a gap can be missed."]}}